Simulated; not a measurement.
{"step": "MoHF4* + H* → MoF4* + H2*", "face": "Mo(110)", "about": "Part of a network of reactions for the thermal atomic layer deposition of Mo on itself. The slab was cut from the crystal at rev-vdW-DF2's lattice (a = 3.149 Å), and is 6.7 Å thick, with its lowest 50% of atoms held. In rev-vdW-DF2's tests of this slab with Cl, CO and an adatom, a finer k-mesh than the energies' moved an energy of adsorption by up to 0.03 eV (1.5%), a wider cell (where the site was the same) by 0.02 eV (0.8%), and more held layers by 0.02 eV (0.9%), where the percentages are of those energies' mean size. ", "method": "Plane-wave PAW DFT in our DFT code. rev-vdW-DF2 made the structures and vibrations, from starts that learned potentials proposed, and r²SCAN+rVV10, optB88-vdW and RPBE are single points on those structures. optB88-vdW is close kin to rev-vdW-DF2, so their agreement shows little, and RPBE has no dispersion, so it binds large fragments too weakly. A star marks what is adsorbed. Each fragment is alone in its cell on a clean face, where a film that grows is crowded and rough. Energies are electronic, with no zero-point energy unless they say so. The slab is Mo64, with its lowest 32 atoms held, in a cell of 1.12 nm² by 25 Å, with a dipole correction. Its k-mesh is 2×2 shifted for structures and 3×3 for energies, which are extrapolated from a Gaussian smearing of 0.2 eV. Each energy had a search for lower electronic states. rev-vdW-DF2's also tested for a magnet, and the other methods have spin only where it found one. Wavenumbers are with the slab held still, so by the reduced mass the stretch of a bond to one of its atoms is too low, by up to about half where that atom is much the lighter. Reactants and products are each at their lowest found, and apart, from runs that aren't among those timed here. For a metal complex that any cycle doses, a whole silane, H2, O2, O3 and N2O, that is only among the forms in which it lands from the gas. Atoms count as bonded within 1.22 times the sum of their covalent radii plus 0.1 Å, and hollows of different stacking aren't told apart.", "search": "The learned potential PET-MAD began 108 scans and 240 guesses with the bonds half made, and refined the lowest, which it also tried at 72 other places. Another learned potential climbed from 32 copies of the lowest tops. DFT tried 2 of the lowest paths, and a lower one may exist. Moves between sites and conformers are taken to be faster than the step. One calculator jumped between all these structures, which is the likely cause of any warning on its trajectory's energy. This is a second and harder search, whose top is given in place of the first one's.", "known_errors": ["Against 15 barriers of small molecules on Ru, Rh, Ir and NiAl, derived from measurements (three are those of functionals that match molecular beams, one of them RPBE), the mean absolute error was 0.41 eV (46% of the mean size) in rev-vdW-DF2, 0.50 (55%) in r²SCAN+rVV10, 0.35 (39%) in optB88-vdW and 0.16 (18%) in RPBE. On average rev-vdW-DF2 put the 7 from the gas 0.56 eV (77%) too low, the 5 splittings on the surface 0.29 eV (31%) too low and the 3 recombinations 0.28 eV (22%) too high. In rev-vdW-DF2, 29 differences between them of over 0.2 eV (0.87 on average) were 58% off, and 86% had the right sign. So rev-vdW-DF2 missed our pass mark (0.2 eV and 25%, with differences under 50% off and 85% right in sign). RPBE met it. Trends between faces are barely tested. No measured case had a halogen, a precursor or a large ligand, or was on Mo or a silicide.", "In all 26 whole reactions that were checked against tabulated enthalpies (of metal halides, carbonyls and RuO₄), all four methods put the way from the gaseous precursor to the film too far uphill, by a mean 1.6 to 1.9 eV a molecule (47% to 57% of the mean size). Their spread doesn't show this error, and how it's shared among the steps is unknown.", "A random 162 steps were searched again on PET-MAD alone, about three times as hard and from another seed. In rev-vdW-DF2 its top was over 0.1 eV lower (about 14% of a typical barrier) in 24, and that much higher in 11. Only 10 of the lower ones were converged saddles that lead to the products, and those were at most 0.5 eV lower.", "As a test of the program alone, VASP made r²SCAN+rVV10 single points on the same structures for 1099 steps of smaller fragments without spin. Its barriers differed from our DFT code's by a mean 0.004 eV (0.6% of their mean size), and by at most 0.03."], "outcome": "On the lowest proposed path DFT couldn't converge this step's saddle, so the barrier is only an estimate, which may be too high or too low. The top is no stationary point: DFT relaxed it with its reacting coordinates held where PET-MAD's path was highest, and with springs on any other bond within the adsorbate that was about to part. ", "reaction_energy_eV": {"rev-vdW-DF2": 0.46, "r²SCAN+rVV10": 0.49, "optB88-vdW": 0.44, "RPBE": 0.56, "range": "0.12 eV, 25% of their mean size (0.05 eV without RPBE)", "signs": "agree"}, "in_rev-vdW-DF2": {"apart": {"MoHF4*": "Mo to 4 Mo; F to 1 Mo (×3); H to 1 Mo", "H*": "H to 3 Mo", "MoF4*": "Mo to 4 Mo; F to 1 Mo (×4)", "H2*": "H to 1 Mo (×2)"}, "at_the_top": {"bonds_to_the_slab_Å": {"Mo1–Mo(s)": [2.47, 2.92, 3.03, 3.05], "F2–Mo(s)": [2.1], "F4–Mo(s)": [2.2], "F5–Mo(s)": [2.2], "H6–Mo(s)": [1.9], "H7–Mo(s)": [1.9]}, "own_bonds_Å": {"Mo1–F2": 2.02, "Mo1–F3": 1.89, "Mo1–F4": 2.02, "Mo1–F5": 2.02, "H6–H7": 0.89}, "bader_charge_e": -1.33, "bader_charges_e": {"Mo1": 1.47, "F2": -0.68, "F3": -0.62, "F4": -0.68, "F5": -0.68, "H6": -0.06, "H7": -0.08}, "work_function_eV": {"clean": 4.84, "with_it": 5.06}, "d_band_centre_of_the_bonded_atoms_when_clean_eV": -0.21, "largest_move_of_a_slab_atom_Å": 0.14, "wavenumbers_cm-1": "66 68 104 124 155 178 194 204 254 255 281 291 342 413 437 454 468 606 838 1540 2391"}}, "notes": ["In RPBE the top lies below the reactants or the products, so the barrier is only the rise to the higher of those."], "run_times": ["a search for a fragment's poses with the learned potential PET-MAD (70 atoms): 1,316 s on 16 vCPUs (AMD EPYC).", "a search for a step's saddles with the learned potential PET-MAD (71 atoms): 3,529 s on 16 vCPUs (AMD EPYC).", "rev-vdW-DF2 search for a saddle and its ends in our DFT code, with the learned potential PET-MAD choosing the steps, 2 runs (71 atoms): 469 to 2,741 s each on 16 vCPUs (AMD EPYC).", "rev-vdW-DF2 relaxation of a slab in our DFT code (64 atoms): 29 s on 16 vCPUs (AMD EPYC).", "rev-vdW-DF2 single point on a slab in our DFT code, with a search for lower electronic states, 3 runs (64 to 71 atoms): 20 to 537 s each on 16 vCPUs (AMD EPYC, Intel Xeon).", "r²SCAN+rVV10 single point on a slab in our DFT code, with a search for lower electronic states, 2 runs (64 to 71 atoms): 166 to 327 s each on 16 vCPUs (AMD EPYC, Intel Xeon).", "optB88-vdW single point on a slab in our DFT code, with a search for lower electronic states, 2 runs (64 to 71 atoms): 41 to 85 s each on 16 vCPUs (AMD EPYC, Intel Xeon).", "RPBE single point on a slab in our DFT code, with a search for lower electronic states, 2 runs (64 to 71 atoms): 45 to 62 s each on 16 vCPUs (AMD EPYC, Intel Xeon).", "searches for saddles and their ends with a learned potential, and not DFT (71 atoms): 8 s on one shared H100.", "rev-vdW-DF2 force constants of an adsorbate by finite differences in our DFT code, 2 runs (71 atoms): 204 to 284 s each on 16 vCPUs (AMD EPYC)."]}